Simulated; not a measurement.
{"formula": "FeCo6Pt12", "space_group": "R-3", "property": "electric field gradients and quadrupole couplings", "method": {"name": "r²SCAN", "program": "dft", "known_error": "These runs use the DFT code's usual PAW data, as the ground state did."}, "notes": ["The gradients are for atoms at rest. Vzz is the tensor's principal value of largest size. A coupling is the size of eQVzz/h, for the isotope's tabulated quadrupole moment Q (Stone, IAEA, INDC(NDS)-0833, 2021). A site's number counts its element's sites in the structure's order.", "Spin–orbit coupling is left out, which can move the gradients at and beside Pt. In our tests it moved some heavy elements' by next to nothing, and Bi's in Bi₂Se₃ by over half.", "The gradients are those of the magnetic state, whose order, uneven filling of the orbitals or slight distortion can give a site a gradient or an asymmetry that the structure's symmetry forbids. Where it makes a site's atoms differ, the largest is given. An NQR line leaves out the hyperfine field of that order, which would split it.", "The remaining notes are on the crystal's structure and ground state.", "r²SCAN puts the magnetic metals Cr, Fe and Co too low in energy beside many of their compounds, so one that has been made can seem unstable, most of all where that element is among its competing phases.", "r²SCAN can give a metal moments that are too large, or that the real one lacks, and can choose the wrong order."], "caution": "Some of these results are doubtful; see the notes after them.", "structure": {"cell": {"a": 11.804, "c": 6.63}, "sites": [["Fe", "3a", 0, 0, 0], ["Co", "18f", 0.0354, 0.2864, 0.3302], ["Pt", "18f", 0.0125, 0.1402, 0.6656], ["Pt", "18f", 0.0669, 0.5566, 0.6724]], "relaxed_in": "r²SCAN", "starting_structure": "a calculated one from the Alexandria database"}, "values": {"sites": {"Fe": {"Vzz_1e21_V_per_m2": 0.34, "asymmetry": 0.0}, "Co": {"Vzz_1e21_V_per_m2": 5.52, "asymmetry": 0.43, "isotope": "59Co", "quadrupole_coupling_size_MHz": 56.1, "highest_NQR_line_MHz": 11.8}, "Pt1": {"Vzz_1e21_V_per_m2": -6.02, "asymmetry": 0.69, "Vzz_axis": "at 48° to its shortest bond (to Co)"}, "Pt2": {"Vzz_1e21_V_per_m2": 5.48, "asymmetry": 0.4, "Vzz_axis": "at 24° to its shortest bond (to Co)"}}}, "ground_state": {"method": "r²SCAN", "program": "dft", "energy_above_hull_meV_per_atom": 43, "magnetic_order": "ferromagnetic"}, "notes_on_the_results": {"notes": ["By Löwdin's projections in the DFT code, Pt1's d orbitals hold 9.01 electrons, and dxy + dx²−y² − (dxz + dyz)/2 − dz² is +0.06, with z along the axis of Vzz; Pt2's d orbitals hold 9.04 electrons, and dxy + dx²−y² − (dxz + dyz)/2 − dz² is −0.04, with z along the axis of Vzz. These counts move charge from anions to cations, so they compare only between sites with like neighbours, and to about 0.03 electron. A positive imbalance makes Vzz more positive, but uneven p orbitals, which aren't counted, often outweigh it.", "The gradient at Pt1 and Pt2 is what is left of large parts that cancel.", "At Fe and Co, a coarser mesh of k-points may change the gradient by up to a quarter, or by 0.04 × 10²¹ V/m² where it is small.", "We haven't compared a gradient at Pt1 and Pt2 with measurement, so the known error doesn't cover it."]}, "run_times": {"this_property": ["r²SCAN single point with electric field gradients (19 atoms, 864 k-points, spin-polarised): 5.3 min on 16 vCPUs (Intel Xeon).", "r²SCAN single point with electric field gradients on a coarser k-mesh as a check (19 atoms, 392 k-points, spin-polarised): 2.9 min on 16 vCPUs (Intel Xeon).", "r²SCAN single point (19 atoms, 392 k-points, spin-polarised): 2.5 min on 16 vCPUs (Intel Xeon).", "Together these used 2.8 vCPU-hours."]}}